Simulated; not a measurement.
{"formula": "Y3ScGa12", "space_group": "P4/mmm", "property": "orbital make-up of the electronic states", "method": {"name": "r²SCAN, with Löwdin's projections of the states", "program": "our DFT code", "known_error": "In our tests on 61 crystals, our DFT code and VASP agreed within 0.05 eV on a centre and 1 point on a share nine times in ten, but another choice of orbitals often changes a share by 10 to 60% of itself, and typically moves a centre by 0.1 eV, or by 0.3 for an early metal's d and 0.7 for a metal's p."}, "notes": ["Our DFT code projects the states on free atoms' orbitals, made orthogonal by Löwdin's method, and our own script averages over energy, so counts and shares are approximate.", "A shell's centre is the mean energy of the middle 80% of its filled states, over all its element's atoms, and its marks are the means around their 10% and 90% points. Its count includes its share of the bonds, so a formally empty shell has one too.", "Energies are from the Fermi level, and states are counted down to −17 eV. A shell may have gaps between its marks, so its centre is a mean and needn't be a level. Weight in a distant band can pull a mark far out, and the centre too.", "Densities of states are of both spins, and are converged to about 5%, except beside narrow peaks and in dips. Those at the Fermi level are averaged over about 0.1 eV, so beside a steep edge they take in its tail.", "The rest of the states lies in shells that aren't named, such as most elements' outer s, or in no orbital, as between the atoms. Most metals' empty p shells aren't projected on, so their neighbours' counts and shares take in part of that weight.", "The d shells of Y and Sc are wide enough to take in part of the neighbours' states, so their weight in the filled states and at the Fermi level can be too high."], "structure": {"cell": {"a": 4.204, "c": 16.824}, "sites": [["Y", "1a", 0, 0, 0], ["Y", "2g", 0, 0, 0.255], ["Sc", "1b", 0, 0, 0.5], ["Ga", "1c", 0.5, 0.5, 0], ["Ga", "1d", 0.5, 0.5, 0.5], ["Ga", "2h", 0.5, 0.5, 0.2513], ["Ga", "4i", 0, 0.5, 0.1272], ["Ga", "4i", 0, 0.5, 0.3822]], "relaxed_in": "r²SCAN", "starting_structure": "a calculated one from the Alexandria database"}, "values": {"filled_shells": {"Y 4d": {"electrons_per_atom": 2.5, "centre_eV": -2.72, "lower_mark_eV": -6.8, "upper_mark_eV": -0.5}, "Sc 3d": {"electrons_per_atom": 2.0, "centre_eV": -2.18, "lower_mark_eV": -6.1, "upper_mark_eV": -0.4}, "Ga 4s": {"electrons_per_atom": 1.1, "centre_eV": -6.15, "lower_mark_eV": -9.4, "upper_mark_eV": -2.2}, "Ga 4p": {"electrons_per_atom": 1.9, "centre_eV": -3.39, "lower_mark_eV": -8.1, "upper_mark_eV": -0.8}}, "states_at_the_fermi_level_per_eV_per_atom": 0.42, "mean_states_per_eV_per_atom_in_ranges_from_the_fermi_level": {"−1.5 to 0 eV": 0.39, "−0.3 to 0 eV": 0.4, "0 to 0.3 eV": 0.36, "0 to 1.5 eV": 0.38}, "shares_at_the_fermi_level_percent": {"Ga 4p": 47, "Ga 4s": 21, "Y 4d": 20, "Sc 3d": 9, "the rest": 3}, "states_at_the_fermi_level_per_eV_per_atom_of_its_element": {"Y 4d": 0.46, "Sc 3d": 0.6, "Ga 4s": 0.12, "Ga 4p": 0.27}}, "ground_state": {"method": "r²SCAN", "program": "our DFT code", "energy_above_hull_meV_per_atom": 44, "magnetic_order": "none"}, "notes_on_the_results": {"notes": ["Within 1.5 eV of the Fermi level the density of states, per eV and atom and averaged over about 0.1 eV, is highest (0.59) at the lower end of that range. Within 1.5 eV of the Fermi level it is lowest (0.26) at +0.35 eV."]}, "run_times": {"this_property": ["Our DFT code, r²SCAN single point with density of states (16 atoms, 243 k-points, 1,024-point k-mesh for the density of states): 29 s on 16 vCPUs (AMD EPYC)."]}}